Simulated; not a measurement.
{"formula": "HfCoBC", "space_group": "P4/nmm", "property": "orbital make-up of the electronic states", "method": {"name": "r²SCAN, with Löwdin's projections of the states", "program": "our DFT code", "known_error": "In our tests on 61 crystals, our DFT code and VASP agreed within 0.05 eV on a centre and 1 point on a share nine times in ten, but another choice of orbitals often changes a share by 10 to 60% of itself, and typically moves a centre by 0.1 eV, or by 0.3 for an early metal's d and 0.7 for a metal's p."}, "notes": ["Our DFT code projects the states on free atoms' orbitals, made orthogonal by Löwdin's method, and our own script averages over energy, so counts and shares are approximate.", "A shell's centre is the mean energy of the middle 80% of its filled states, over all its element's atoms, and its marks are the means around their 10% and 90% points. Its count includes its share of the bonds, so a formally empty shell has one too.", "Energies are from the Fermi level, and states are counted down to −12 eV, or −17 for Hf 5d, B 2p and C 2p. A shell may have gaps between its marks, so its centre is a mean and needn't be a level. Weight in a distant band can pull a mark far out, and the centre too.", "Densities of states are of both spins, and are converged to about 5%, except beside narrow peaks and in dips. Those at the Fermi level are averaged over about 0.1 eV, so beside a steep edge they take in its tail.", "The rest of the states lies in shells that aren't named, such as most elements' outer s, or in no orbital, as between the atoms. Most metals' empty p shells aren't projected on, so their neighbours' counts and shares take in part of that weight.", "These states are calculated without spin–orbit coupling, which would split Hf 5d.", "The remaining notes are on the crystal's structure and ground state.", "r²SCAN puts the magnetic metals Cr, Fe and Co too low in energy beside many of their compounds, so one that has been made can seem unstable, most of all where that element is among its competing phases."], "caution": "The crystal's structure or ground state is in some doubt; see the notes after the results.", "values": {"filled_shells": {"Hf 5d": {"electrons_per_atom": 2.7, "centre_eV": null, "lower_mark_eV": null, "upper_mark_eV": -1.3}, "Co 3d": {"electrons_per_atom": 7.8, "centre_eV": -2.01, "lower_mark_eV": -4.7, "upper_mark_eV": -0.5}, "B 2p": {"electrons_per_atom": 2.6, "centre_eV": -4.76, "lower_mark_eV": null, "upper_mark_eV": -1.6}, "C 2p": {"electrons_per_atom": 3.4, "centre_eV": -4.12, "lower_mark_eV": -7.3, "upper_mark_eV": -1.2}}, "states_at_the_fermi_level_per_eV_per_atom": 0.23, "mean_states_per_eV_per_atom_in_ranges_from_the_fermi_level": {"−1.5 to 0 eV": 0.75, "−0.3 to 0 eV": 0.4, "0 to 0.3 eV": 0.19, "0 to 1.5 eV": 0.33}, "shares_at_the_fermi_level_percent": {"Co 3d": 73, "Hf 5d": 14, "C 2p": 6, "B 2p": 4, "the rest": 2}, "states_at_the_fermi_level_per_eV_per_atom_of_its_element": {"Hf 5d": 0.14, "Co 3d": 0.68, "B 2p": 0.037, "C 2p": 0.056}}, "structure": {"origin_choice": 2, "cell": {"a": 3.336, "c": 7.407}, "sites": [["Hf", "2c", 0.25, 0.25, 0.3406], ["Co", "2a", 0.75, 0.25, 0], ["B", "2c", 0.25, 0.25, 0.8473], ["C", "2c", 0.25, 0.25, 0.6367]], "relaxed_in": "r²SCAN", "starting_structure": "a calculated one from the Alexandria database"}, "ground_state": {"method": "r²SCAN", "program": "our DFT code", "energy_above_hull_meV_per_atom": 58, "magnetic_order": "ferromagnetic", "kind_of_order_is_decided_in_this_method": false}, "notes_on_the_results": {"notes": ["Part of Hf 5d lies far down, among the s bands, which pull its lower mark down to −10.5 eV, and can pull its centre too, which comes out at −4.25 eV, so neither is given as a value.", "Part of B 2p lies far down, among the s bands, which pull its lower mark down to −9.6 eV, so that isn't given as a value.", "Within 1.5 eV of the Fermi level the density of states, per eV and atom and averaged over about 0.1 eV, is highest (0.96) at −1.25 eV. Within 1.5 eV of the Fermi level it is lowest (0.19) at +0.10 eV.", "The remaining notes are on the crystal's structure and ground state.", "The magnetic order is undecided, since the lowest states are too close to rank with confidence. DFT often gives a metal weak moments that the real one lacks, so this one's may not be real."]}, "run_times": {"this_property": ["Our DFT code, r²SCAN single point with density of states (8 atoms, 605 k-points, 3,600-point k-mesh for the density of states, spin-polarised): 31 s on 16 vCPUs (AMD EPYC)."]}}